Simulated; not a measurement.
{"formula": "Cd3BeTe4", "space_group": "P-43m", "property": "point defect", "of": {"defect": "Cd on Te's site"}, "method": {"name": "r²SCAN+rVV10 supercell at one k-point, searched from several starting structures in PBEsol, corrected for its size, and set against HSE06's band edges", "program": "VASP 6.6.1, with our DFT code for the band edges and the permittivity, and pydefect 0.10.1 for the correction"}, "notes": ["Charges from +2 to −4 were calculated, in a supercell of 48 atoms whose images lie 10.9 Å apart. There, at one mean-value k-point, away from Γ, VASP relaxed 22 defect structures with PBEsol, and then, with r²SCAN+rVV10, the best at each charge that the defect held. A relaxation stops, often at its first step in the second functional, once it is predicted to gain under 4 meV more in the first or 8 meV in the second, and that gain is counted. One that runs out of steps may have up to 50 meV left. The size correction (after Kumagai and Oba) uses a static permittivity of 10.2.", "The remaining notes are on the crystal's structure and ground state.", "The gap in r²SCAN+rVV10 is typically 20 to 30% too narrow, by our tests.", "With spin–orbit coupling a gap in r²SCAN+rVV10 is usually too narrow, so it needn't be nearer the real one than the gap without."], "caution": "Some of these results are doubtful; see the notes after them.", "structure": {"cell": {"a": 6.294}, "sites": [["Cd", "3c", 0, 0.5, 0.5], ["Be", "1a", 0, 0, 0], ["Te", "4e", 0.2278, 0.2278, 0.2278]], "relaxed_in": "r²SCAN+rVV10", "starting_structure": "a calculated one, made by putting other elements into a structure from the Materials Project or the Crystallography Open Database and relaxing it with the learned potential PET-OMat"}, "values": {"host_band_gap_eV": 2.1, "stable_charges": [2, 1, 0, -1, -2], "transition_levels": [{"charges": "+2/+1", "above_valence_band_eV": 0.78, "below_conduction_band_eV": 1.32}, {"charges": "+1/0", "above_valence_band_eV": 0.83, "below_conduction_band_eV": 1.26}, {"charges": "0/-1", "above_valence_band_eV": 1.64, "below_conduction_band_eV": 0.46}, {"charges": "-1/-2", "above_valence_band_eV": 1.97, "below_conduction_band_eV": 0.13}], "formation_energy_with_fermi_level_at_valence_band_top_eV": {"+2": 0.57, "+1": 1.36, "0": 2.19, "-1": 3.83, "-2": 5.8, "-3": 8.83}, "formation_energy_with_fermi_level_in_mid_gap_eV": 2.19, "growth_for_these_energies": {"favours_the_defect": "most", "chemical_potentials_from_elements_at_0_K_eV": {"Cd": -0.11, "Te": -0.92}, "in_equilibrium_with": ["the phases into which the crystal would decompose, in its place", "elemental Be", "solid BeTe from the Materials Project", "solid CdTe from the Materials Project"]}, "opposite_growth": {"chemical_potentials_from_elements_at_0_K_eV": {"Cd": -1.03, "Te": 0.0}, "in_equilibrium_with": ["the phases into which the crystal would decompose, in its place", "elemental Te", "solid CdTe from the Materials Project"], "adds_to_formation_energy_eV": 1.84}, "unpaired_electrons": {"+2": 0, "+1": 1, "0": 0, "-1": 1, "-2": 0}, "capture_of_a_carrier": {"charge_before": 1, "captures": "electron", "zero_phonon_line_eV": 1.26, "relaxation_energy_eV": 0.6, "mean_phonon_energy_meV": 20, "huang_rhys_factor": 29.5, "classical_barrier_to_nonradiative_capture_eV": 0.18, "emission_peak_if_radiative_eV": 0.66, "emission_width_at_300_K_eV": 0.43}}, "ground_state": {"method": "r²SCAN+rVV10", "program": "our DFT code", "energy_above_hull_meV_per_atom": 30, "magnetic_order": "none"}, "notes_on_the_results": {"notes": ["Aligned by the mean electrostatic potential, HSE06's valence-band top lies 0.22 eV below r²SCAN+rVV10's, and its conduction-band bottom 0.16 eV above r²SCAN+rVV10's, whose gap is 1.71 eV with the supercell's settings. These values leave out spin–orbit coupling, which narrows the ground state's gap by 0.26 eV. Unless it is said below, a deep level stays put while those edges move, so its depth changes by that edge's shift.", "At a charge of −2, it has 1 Be at 2.32 Å and 3 Cd at 2.79 Å, where Te had 1 Be at 2.48 Å and 3 Cd at 2.82 Å, and lies 0.7 Å off the site, and one Cd atom has moved 1.2 Å off its site. At a charge of −1, with one unpaired electron and 54% of the atoms' spin on two Cd and one Be, it has 1 Be at 2.36 Å and 3 Cd at 2.76 to 2.90 Å, where Te had 1 Be at 2.48 Å and 3 Cd at 2.82 Å, and lies 0.6 Å off the site, and 2 Cd atoms have moved 0.8 Å off their sites. At a charge of 0, it has 1 Be at 2.40 Å and 3 Cd at 2.90 to 3.09 Å, where Te had 1 Be at 2.48 Å and 3 Cd at 2.82 Å, and lies 0.6 Å off the site, and 2 Cd atoms have moved 0.8 Å off their sites. At a charge of +1, with one unpaired electron and 42% of the atoms' spin on one Be and one Cd, it has 1 Be at 2.53 Å and 3 Cd at 2.90 to 3.33 Å, where Te had 1 Be at 2.48 Å and 3 Cd at 2.82 Å, and lies 0.4 Å off the site. At a charge of +2, it has 1 Be at 2.76 Å and 3 Cd at 3.24 to 3.29 Å, where Te had 1 Be at 2.48 Å and 3 Cd at 2.82 Å, and lies 0.3 Å off the site.", "These energies put the crystal 30 meV per atom above its competing phases of other formulas, which is within the functional's error, so it is taken as level with them, which narrows the chemical potentials' range or fixes them.", "At a charge of +1 the defect can capture an electron from the conduction-band bottom, which frees 1.26 eV. The atoms then move, by 9.5 amu^½ Å in mass-weighted distance, and give 0.60 eV to phonons, so the emission peaks at 0.66 eV. Of that relaxation, 0.05 eV is the correction for the cell's size, mostly for the ions' polarisation beyond it. The motion and its forces are only those within the cell. By the forces that set off that motion, the phonons' mean energy is 20 meV, and so the Huang–Rhys factor is 29. That makes the band 0.26 eV wide at half its height in the cold, and 0.43 eV at 300 K. The two states' parabolas cross 0.18 eV up, which is the classical barrier to capture without light. Any error in HSE06's gap passes into these energies. Stiff modes rule the phonons' mean energy, so the Huang–Rhys factor is a lower bound. In our tests in GaN, this method's emission peaks were 0.15 to 0.9 eV too low.", "That near the conduction-band bottom, and at so high a charge, (−1/−2) may not lie in the gap at all, given the error of the correction for the cell's size.", "These further numbers aren't settled. At a charge of −1 the search for a trapped hole found one that is bound by 1.94 eV, but only 18% of it lies on its leading atom.", "These numbers aren't settled, and are only for information. With the Fermi level at the valence-band top, the formation energy came out at 11.97 eV at a charge of −4.", "At a charge of −3, where it isn't stable, the last carriers may be the band's own, which only so small a cell holds near the defect. The size correction reaches 1.7 eV, so the energy at a charge of −3 is less sure. The level (−1/−2) lies inside r²SCAN's own conduction band, and would leave the gap if it moved with that edge to HSE06's. The charge +1 is stable by only 0.03 eV, which is within this method's error, so it may not be stable at all. Only the nearest neighbours are listed, so longer bonds may be left out."], "on_the_method": {"known_error": "This sort of defect wasn't checked systematically, but donors' levels deeper than 0.1 eV were 0.4 eV from measured ones on average, and anion vacancies' 0.6 eV; formation energies were 0.5 eV off for Schottky and Frenkel pairs, nearly all in halides, and a like calculation of neutral oxygen vacancies was 0.8 eV off."}}, "run_times": {"this_property": ["Our DFT code, r²SCAN single point, 2 runs (8 atoms): 6 s (54 k-points) and 12 s (256 k-points) on 4 vCPUs (AMD EPYC).", "Our DFT code, r²SCAN single point with band energies, 2 runs (8 atoms, 54 k-points): 6 s (bands at 8 k-points) and 7 s (bands at 19 k-points) on 4 vCPUs (AMD EPYC).", "Our DFT code, HSE06 single point with band energies (8 atoms, 54 k-points, bands at 2 k-points): 37 s on 16 vCPUs (AMD EPYC).", "Our DFT code, r²SCAN single point with band energies (8 atoms, 5×5×5 k-mesh, bands at 4 k-points): 9 s on 4 vCPUs (AMD EPYC).", "Our DFT code, r²SCAN DFPT Γ-point phonons, permittivity and Born charges with their ground state (8 atoms, 54 k-points, 6×6×6 k-mesh for the density and further k-points of its own for the field's response): 1.8 min on 4 vCPUs (AMD EPYC).", "pydefect, finite-size charge corrections, 31 runs: 2 to 4 s each on 4 vCPUs (AMD EPYC), summing to 73 s.", "Its runs, timed or not, include those on the perfect crystal, and any on an element, but not those behind its hull of competing phases."]}}